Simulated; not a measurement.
{"formula": "RbReO4", "space_group": "I4_1/a", "property": "Bader charges", "method": {"name": "r²SCAN, with Bader's analysis of the density", "program": "our DFT code", "known_error": "In our tests on over 100 crystals, our DFT code's and VASP's mean charges of an element differed by 0.01 e in the median, and by about 0.3 e at most, in perchlorates, where our DFT code's match a calculation with all the electrons."}, "notes": ["A Bader charge is not an oxidation state: in a salt it's usually smaller, and in an alloy it also counts how the atoms share the space.", "Our own script averages the atoms' charges, and gives any maximum of the density on a bond between two like atoms of a non-metal or metalloid to those atoms.", "The values leave out spin–orbit coupling.", "The remaining notes are on the crystal's structure and ground state.", "The gap in r²SCAN is typically 20 to 30% too narrow, by our tests."], "structure": {"origin_choice": 2, "cell": {"a": 5.89, "c": 12.98}, "sites": [["Rb", "4a", 0, 0.25, 0.125], ["Re", "4b", 0, 0.25, 0.625], ["O", "16f", 0.1181, 0.0399, 0.7012]], "relaxed_in": "r²SCAN", "starting_structure": "a calculated one from the Materials Project"}, "values": {"mean_charges_e": {"Rb": 0.91, "Re": 2.94, "O": -0.96}, "mean_basin_volumes_Å3": {"Rb": 26.1, "Re": 11.4, "O": 18.5}}, "ground_state": {"method": "r²SCAN", "program": "our DFT code", "energy_above_hull_meV_per_atom": 0, "magnetic_order": "none"}, "repeats": [{"of": "Bader's analysis", "report": ["The program critic2 divided VASP's r²SCAN density of our DFT code's structure among the atoms by Bader's method.", "Bader charges, in e, as each element's mean: Rb +0.91, Re +2.88 and O −0.95."]}], "run_times": {"this_property": ["Our DFT code, r²SCAN single point with Bader charges (12 atoms, 200 k-points): 13 s on 4 vCPUs (AMD EPYC)."]}}